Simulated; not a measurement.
{"formula": "Ni2TiIn", "space_group": "Fm-3m", "property": "electron–phonon coupling and superconductivity", "method": {"name": "Harmonic phonons and their coupling to the electrons by linear response in r²SCAN, without spin–orbit coupling, and then the isotropic Eliashberg equations, with an assumed μ* of 0.13, the conventional value (arXiv:cond-mat/9604124), which we take at the phonons' root mean square energy", "program": "dft", "known_error": "In our tests on 39 superconductors it gave 0.3 to 5.5 times the measured transition temperature, and typically 1.3 times, on 20 its λ was typically 1.5 times the value inferred from experiment, and a few metals that hardly superconduct, or don't, got transitions of up to 12 K."}, "notes": ["The mesh of phonons stands for a supercell 13 Å wide. The electrons' smearing of 0.4 eV, with which the phonons were calculated, can hide a weak charge-density wave. For the sums over the Fermi surface, the phonons and their coupling were interpolated onto a much denser mesh.", "Spin fluctuations are left out, and if they are strong here they would lower the transition, or remove it.", "In our test, V and two compounds of Ni got three to five times their measured transitions, and other crystals that are rich in V, Cr or Ni may too.", "Our own script gets the gap at 0 K, which is Δ and not 2Δ, from the isotropic transition by Mitrović's fit, the coherence length from that gap, and the penetration depth from λ and the plasma energy, as means over directions for a crystal without defects."], "caution": "The crystal's structure or ground state is in some doubt; see the notes after the results.", "values": {"electron_phonon_coupling_lambda": 0.66, "lambda_by_the_element_that_moves": {"Ni": 0.4, "Ti": 0.06, "In": 0.19}, "three_lowest_branches_share_of_lambda_percent": 62, "most_strongly_coupled_share_of_the_zone_that_gives_half_of_lambda_percent": 37, "superconducting_temperature_K": 2.4, "superconducting_temperature_at_other_mu_star_K": {"0.10": 3.3, "0.16": 1.6}, "superconducting_temperature_anisotropic_K": 2.7, "superconducting_temperature_by_mcmillans_formula_K": 2.7, "superconducting_temperature_by_allen_and_dynes_formula_K": 2.8, "superconducting_gap_meV": 0.36, "gap_spread_percent": 71, "london_penetration_depth_nm": 65, "coherence_length_nm": 110, "sommerfeld_coefficient_with_phonon_enhancement_mJ_per_K2_per_mol_of_formula_units": 13, "states_of_both_spins_at_fermi_level_per_eV_per_atom": 0.86, "plasma_energy_eV": 3.9, "root_mean_square_fermi_speed_1e6_m_per_s": 0.31, "coupling_weighted_logarithmic_mean_phonon_energy_meV": 10, "coupling_weighted_root_mean_square_phonon_energy_meV": 14, "lambda_times_mean_square_phonon_energy_meV2": 130, "phonon_energy_below_which_half_of_lambda_lies_meV": 9.6, "highest_phonon_energy_meV": 31}, "structure": {"cell": {"a": 6.067}, "sites": [["Ni", "8c", 0.25, 0.25, 0.25], ["Ti", "4a", 0, 0, 0], ["In", "4b", 0.5, 0.5, 0.5]], "relaxed_in": "r²SCAN", "starting_structure": "a calculated one from the Materials Project"}, "ground_state": {"method": "r²SCAN", "program": "dft", "energy_above_hull_meV_per_atom": 22, "magnetic_order": "none"}, "notes_on_the_results": {"notes": ["The anisotropic transition temperature is from equations that let the gap vary over the Fermi surface, and follow the density of states away from the Fermi level. At a quarter of that temperature, the middle 90% of the states at the Fermi level have gaps of 0.20 to 0.48 meV, a spread of 71% of their mean.", "With an eighth of the points on the mesh for the Fermi surface, λ comes out within 1%, and the transition within 0.1 K. The full mesh's density of states is within 3% of the converged one. The phonons' own mesh wasn't refined. The phonons were calculated directly at none of the wavevectors that would double the primitive cell, so an instability there could be missed.", "The remaining notes are on the crystal's structure and ground state.", "Learned potentials relaxed some other structures of this formula and put them higher, and DFT didn't calculate them, so one may still be lower."]}, "run_times": {"this_property": ["r²SCAN single point (4 atoms, 6×6×6 k-mesh): 2 s on 4 vCPUs (AMD EPYC 9R45).", "r²SCAN relaxation (4 atoms, 9×9×9 k-mesh, 4 steps): 6 s on 4 vCPUs (AMD EPYC 9R45).", "r²SCAN relaxation (4 atoms, 16×16×16 k-mesh, 2 steps): 3 s on one H100 GPU.", "r²SCAN DFPT electron–phonon coupling with its ground state, Boltzmann resistivity and Eliashberg equations (4 atoms, 9×9×9 k-mesh, 3×3×3 q-mesh, 24×24×24 fine k- and q-mesh): 7.4 min on 16 vCPUs (AMD EPYC).", "Together these used 2.0 vCPU-hours and 3 s of an H100."]}}